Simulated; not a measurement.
{"formula": "SbSI", "space_group": "Pnma", "property": "Seebeck coefficient against doping and temperature", "of": {"carriers": "holes"}, "method": {"name": "Boltzmann equation at a constant relaxation time, on HSE06's bands with spin–orbit coupling, as our own script fitted them to its levels and r²SCAN's", "program": "The DFT code and BoltzTraP2 26.3.1", "known_error": "In our only tests with gaps over 1 eV in r²SCAN, on three oxides and TiCoSb, whose gaps reach 2.2 eV, it fell short of all 14 measured coefficients, typically by a third. Our checks add no k-points between the lines that a note describes, so a value can occasionally be off by several times what they show, above all where many bands cross near an edge, as in a supercell."}, "notes": ["Each mass is that of one parabolic band with as many holes and the same conductivity or Seebeck coefficient.", "The values without an axis are for grains of all orientations side by side.", "While one sign of carrier conducts, the coefficient depends on how the relaxation time changes with energy, and not on its length. The second set of values has scattering in proportion to the density of states, which in doped crystals missed measurements by more, nearly always falling short, and sometimes had the wrong sign.", "Doping only moves the Fermi level in the static crystal's bands, which is crude at 10²¹ per cm³. Phonon drag and polarons are left out, and whether the crystal can be so doped or so heated isn't calculated.", "The remaining notes are on the crystal's structure and ground state.", "The gap in r²SCAN+rVV10 is typically 20 to 30% too narrow, by our tests.", "With spin–orbit coupling a gap in r²SCAN+rVV10 is usually too narrow, so it needn't be nearer the real one than the gap without."], "caution": "Some of these results are doubtful; see the notes after them.", "values": {"net_doping_per_cm3": [1e+18, 1e+19, 1e+20, 1e+21], "seebeck_coefficient_microvolt_per_K": {"300 K": [608, 410, 217, 82], "600 K": [710, 512, 316, 143], "900 K": [766, 568, 370, 184]}, "seebeck_coefficient_with_scattering_by_density_of_states_microvolt_per_K": {"300 K": [562, 364, 168, 15], "600 K": [646, 448, 252, 83], "900 K": [706, 508, 311, 132]}, "seebeck_coefficient_by_axis_microvolt_per_K": {"a": {"300 K": [644, 446, 256, 106], "600 K": [741, 543, 346, 159], "900 K": [784, 586, 388, 193]}, "b": {"300 K": [604, 406, 212, 74], "600 K": [702, 503, 308, 135], "900 K": [757, 558, 362, 175]}, "c": {"300 K": [606, 408, 215, 85], "600 K": [712, 514, 319, 149], "900 K": [772, 574, 377, 191]}}, "conductivity_over_relaxation_time_1e18_per_ohm_m_s": {"300 K": [0.032, 0.32, 3.0, 20], "600 K": [0.022, 0.22, 2.1, 17], "900 K": [0.017, 0.17, 1.7, 15]}, "conductivity_over_relaxation_time_by_axis_1e18_per_ohm_m_s": {"a": {"300 K": [0.0086, 0.086, 0.86, 8.6], "600 K": [0.0079, 0.079, 0.79, 7.4], "900 K": [0.007, 0.07, 0.69, 6.5]}, "b": {"300 K": [0.054, 0.53, 5.0, 31], "600 K": [0.035, 0.35, 3.4, 26], "900 K": [0.026, 0.26, 2.6, 22]}, "c": {"300 K": [0.033, 0.33, 3.1, 20], "600 K": [0.023, 0.23, 2.2, 18], "900 K": [0.018, 0.18, 1.8, 16]}}, "undoped_seebeck_coefficient_microvolt_per_K": {"900 K": -543}, "undoped_seebeck_coefficient_with_scattering_by_density_of_states_microvolt_per_K": {"900 K": -973}, "undoped_seebeck_coefficient_by_axis_microvolt_per_K": {"a": {"900 K": 163}, "b": {"900 K": -682}, "c": {"900 K": -406}}, "undoped_conductivity_over_relaxation_time_1e18_per_ohm_m_s": {"900 K": 5.7e-05}, "undoped_conductivity_over_relaxation_time_by_axis_1e18_per_ohm_m_s": {"a": {"900 K": 1.2e-05}, "b": {"900 K": 0.00011}, "c": {"900 K": 5.1e-05}}, "undoped_carriers_of_each_sign_per_cm3": {"900 K": 910000000000000.0}, "fermi_level_below_the_valence_band_top_eV": {"300 K": [-0.12, -0.06, 0.0, 0.1], "600 K": [-0.31, -0.19, -0.07, 0.08], "900 K": [-0.52, -0.35, -0.16, 0.04]}, "conductivity_mass_in_electron_masses": {"300 K": [0.89, 0.89, 0.94, 1.4], "600 K": [1.3, 1.3, 1.3, 1.7], "900 K": [1.7, 1.7, 1.7, 1.9]}, "seebeck_mass_in_electron_masses": {"300 K": [2.4, 2.4, 2.4, 2.9], "600 K": [2.7, 2.7, 2.7, 2.9], "900 K": [2.7, 2.7, 2.8, 2.8]}, "highest_power_factor_over_relaxation_time_1e10_W_per_m_K2_s": {"300 K": 15, "600 K": 35, "900 K": 50}, "doping_at_that_power_factor_per_cm3": {"300 K": 2e+20, "600 K": 8e+20, "900 K": 1e+21}, "seebeck_coefficient_at_that_power_factor_microvolt_per_K": {"300 K": 162, "600 K": 158, "900 K": 184}, "gap_of_these_bands_eV": 2.03}, "structure": {"cell": {"a": 8.632, "b": 4.086, "c": 10.234}, "sites": [["Sb", "4c", 0.1174, 0.25, 0.1239], ["S", "4c", 0.3459, 0.25, 0.4549], ["I", "4c", 0.0092, 0.25, 0.6731]], "relaxed_in": "r²SCAN+rVV10", "starting_structure": "a measured one from the Crystallography Open Database"}, "ground_state": {"method": "r²SCAN+rVV10", "program": "dft", "energy_above_hull_meV_per_atom": 0, "magnetic_order": "none"}, "notes_on_the_results": {"notes": ["The bands are r²SCAN's, corrected by a fit to HSE06's own levels at 38 k-points. Near the edges the fit misses a point that is left out of it by about 3 meV, on average.", "The bands have a gap of 2.03 eV, against a gap of 1.68 eV in r²SCAN with spin–orbit coupling.", "Within 0.3 eV of their top, the valence bands have maxima at a point near k = (0, 0.21, 0) (2 valleys), at a point near k = (0.5, 0.15, 0) (2 valleys), at a point near k = (0.5, 0.16, 0) (2 valleys, 0.07 eV lower), at the zone-boundary point k = (0.5, 0, 0.5) (one valley, 0.12 eV lower) and further off at other points. Here k is in the reciprocal axes of the conventional cell. Valleys with a barrier of under 15 meV between them count as one. Where two bands cross, the interpolation can make the crossing look like a valley.", "The sums count the calculated bands' states within 1.2 eV of the band edges, with BoltzTraP2's limit on the Fermi function's argument (fd._FD_XMAX) set to 60. For the second set, our script finds the mean squared velocity at each energy in bins of 0.005 meV, on up to eight randomly shifted k-meshes.", "BoltzTraP2 interpolated the bands from 975 k-points that symmetry leaves distinct, and misses further points near the edges by about 1 meV. The crystal's lattice planes lie up to 10.2 Å apart, so each k-point near a band edge was put on a line of 12 across the zone, at right angles to those planes. As a check, the sums were repeated with lines of half as many, and with a Fourier series that is smoother from one line to the next, each time with other random shifts. That changes the given tables of Seebeck coefficients and conductivities by 3% or less, with a coefficient's size taken as at least 86 μV/K and at most 500.", "The undoped values hang on the gap, and the coefficient above all on the assumption that electrons and holes have the same relaxation time. At 900 K they hold only for a perfect crystal, since a real one's defects can outnumber so few carriers. At 300 and 600 K so few carriers cross the gap that they aren't given.", "The highest power factor is sought among the dopings of 10¹⁷ to 10²¹ per cm³ that give the coefficient the carriers' own sign, and leave the Fermi level within 0.5 eV of the gap. At 900 K it is still rising at one of those limits.", "The remaining notes are on the crystal's structure and ground state.", "Only estimates put some other structures of this formula higher, so one may still be lower. They rest on stored DFT results in the DFT code's r²SCAN, shifted by a fit to the scale of the DFT code's r²SCAN+rVV10. Only the shift depends on structures that a learned potential relaxed."]}, "run_times": {"this_property": ["r²SCAN single point, 2 runs (12 atoms): 6 s (36 k-points) and 30 s (120 k-points) on 4 vCPUs.", "r²SCAN single point with band energies, 4 runs (12 atoms, 36 k-points): from 16 s (bands at 68 k-points) to 32 s (bands at 30 k-points) on 4 vCPUs, summing to 1.7 min.", "r²SCAN single point with band energies (12 atoms, 36 k-points, bands at 65 k-points): 3 s on one H100 GPU.", "r²SCAN single point with band energies (12 atoms, 36 k-points, bands at 10 k-points): 4 s on 16 vCPUs (AMD EPYC).", "r²SCAN+SOC single point with band energies, 8 runs (12 atoms, 36 k-points): from 13 s (bands at 8 k-points) to 46 s (bands at 83 k-points) on 16 vCPUs (AMD EPYC), summing to 3.9 min.", "Gaussian-process model of a hybrid's correction to the bands, 3 runs: 3 to 4 s each on 4 vCPUs (AMD EPYC), summing to 11 s.", "HSE06+SOC single point with band energies, 2 runs (12 atoms, 12 k-points, light settings): 97 s (bands at 12 k-points) and 1.9 min (bands at 18 k-points) on 32 vCPUs (AMD EPYC).", "r²SCAN+SOC single point with band energies, 7 runs (12 atoms, 36 k-points, bands at 92 k-points): 37 to 56 s each on 16 vCPUs (Intel Xeon), summing to 5.3 min.", "BoltzTraP2, band interpolation and Boltzmann transport, 3 runs (12 atoms, 14 bands): from 27 s (975 irreducible k-points) to 43 s (788 irreducible k-points) on 4 vCPUs (AMD EPYC), summing to 1.8 min.", "BoltzTraP2, band interpolation and search for valleys (12 atoms, 14 bands, 337 irreducible k-points): 11 s on 4 vCPUs (AMD EPYC).", "Together these used 4.7 vCPU-hours and 3 s of an H100."]}}